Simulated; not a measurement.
{"formula": "C6H9IS3", "space_group": "P-1", "property": "effective masses", "method": {"name": "r²SCAN+rVV10 without spin–orbit coupling or phonons, as the bare bands' conductivity masses, averaged over each edge's carriers at 300 K", "program": "The DFT code and BoltzTraP2 26.3.1"}, "notes": ["A carrier's mass is the harmonic mean over directions.", "The distance to the next band is the least at one k-point, among the states within 0.1 eV of the edge.", "Spin–orbit coupling on its heavy atoms can change the masses markedly.", "Values are capped at 50 mₑ. A heavier mass is only rough, and the interpolation's noise can make it far too light.", "Coordinates of k are in the reciprocal axes of the conventional cell.", "The remaining notes are on the crystal's structure and ground state.", "In a crystal of molecules, the gap in r²SCAN+rVV10 was typically 35 to 45% narrower than by G₀W₀ in our tests.", "With spin–orbit coupling a gap in r²SCAN+rVV10 is usually too narrow, so it needn't be nearer the real one than the gap without."], "structure": {"cell": {"a": 6.442, "b": 7.69, "c": 11.13, "alpha": 73.76, "beta": 81.29, "gamma": 75.67}, "sites": [["C", "2i", 0.1262, 0.4631, 0.1479], ["C", "2i", 0.1967, 0.4055, 0.696], ["C", "2i", 0.2546, 0.8912, 0.4453], ["C", "2i", 0.2715, 0.9017, 0.1306], ["C", "2i", 0.3735, 0.3146, 0.7625], ["C", "2i", 0.3763, 0.3115, 0.638], ["H", "2i", 0.0244, 0.3823, 0.1276], ["H", "2i", 0.1068, 0.6022, 0.0854], ["H", "2i", 0.1624, 0.8098, 0.4176], ["H", "2i", 0.1758, 0.9339, 0.5293], ["H", "2i", 0.1665, 0.8321, 0.2043], ["H", "2i", 0.1978, 0.9489, 0.042], ["H", "2i", 0.2951, 0.3914, 0.1432], ["H", "2i", 0.2803, 1.011, 0.3694], ["H", "2i", 0.3095, 0.0175, 0.1547], ["S", "2i", 0.0595, 0.4757, 0.3095], ["S", "2i", 0.481, 0.2592, 0.8996], ["S", "2i", 0.4889, 0.2498, 0.5058], ["I", "2i", 0.2906, 0.8433, 0.7941]], "relaxed_in": "r²SCAN+rVV10", "starting_structure": "a measured one from the Crystallography Open Database"}, "values": {"electron_mass_mₑ": 4.0, "electron_masses_by_direction_mₑ": {"at 5° from a": 1.8, "at 25° from the normal to the ac plane": 8.9, "at 12° from [1−1−1]": 14}, "electron_density_of_states_mass_mₑ": 5.3, "effective_density_of_conduction_states_at_300_K_per_cm3": 3e+20, "conduction_bottom_at": "zone-boundary point k = (0.5, 0.5, 0)", "distance_to_the_next_conduction_band_eV": 0.02, "hole_mass_mₑ": 12, "hole_masses_by_direction_mₑ": {"at 2° from b": 4.7, "at 4° from the normal to the bc plane": 36, "at 9° from the normal to the ab plane": "over 50"}, "hole_density_of_states_mass_mₑ": 13, "effective_density_of_valence_states_at_300_K_per_cm3": 1.2e+21, "valence_top_at": "zone-boundary point k = (0.5, 0, 0)", "distance_to_the_next_valence_band_eV": 0.0}, "ground_state": {"method": "r²SCAN+rVV10", "program": "dft", "energy_above_hull_meV_per_atom": 192, "magnetic_order": "none"}, "notes_on_the_results": {"notes": ["Holes, whose edge lies at the zone-boundary point k = (0.5, 0, 0): 4.72 mₑ at 2° from b, 36.5 at 4° from the normal to the bc plane and 57 at 9° from the normal to the ab plane, with a harmonic mean of 11.7. Their density-of-states mass, with all bands and valleys, is 12.9 mₑ. At the edge's own wavevector, the next band lies 0.03 eV lower. Among the states within 0.1 eV of the edge, that vertical distance falls to zero."], "on_the_method": {"known_error": "We have no test on crystals of molecules or on bands as narrow as its electrons' and holes', whose masses depend strongly on the functional, and whose real carriers often hop as small polarons."}}, "run_times": {"this_property": ["r²SCAN+rVV10 single point with band energies, 6 runs (38 atoms, 18 k-points): from 7 s (bands at 2 k-points) to 46 s (bands at 290 k-points) on 16 vCPUs (Intel Xeon), summing to 2.8 min.", "BoltzTraP2, band interpolation and Boltzmann transport (38 atoms, 10 bands, 338 irreducible k-points): 7 s on 4 vCPUs (AMD EPYC).", "Together these used 44 vCPU-minutes."]}}